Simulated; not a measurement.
{"formula": "WOCl4", "space_group": "I4", "property": "relaxed structure and ground state", "method": {"name": "r²SCAN+D3", "program": "dft", "in_general": "The crystal is relaxed with density functional theory in a plane-wave PAW code, using r²SCAN+D3, with spin. That is r²SCAN, a meta-GGA functional, with the D3(BJ) correction for dispersion forces. DFT starts from a learned potential's guess (PET-MAD or PET-OMat) where that lies near the starting structure, and from the starting structure too where the guess goes far. A few collinear magnetic orders are tried wherever a moment survives, and the relaxation keeps the starting symmetry unless such an order lowers it. All this is at 0 K, for perfectly ordered crystals, without zero-point energy, spin–orbit coupling or a Hubbard U. D3 adds an attraction between pairs of atoms, whose strength goes by their elements and their numbers of neighbours. It is used with Becke–Johnson damping and without its three-body term. D4 has one, but its pair terms differ too, since they depend on charges and have other fitted numbers. In the binding between layers, chains or molecules, that difference outweighed the triples in about half of 38 crystals that we compared. For some elements the pairs' strength can change abruptly with the number of neighbours, which put steps of up to 75 meV per atom in the energies of their measured crystals as we scaled the cells. Such steps turned up with Cr, Mn, Fe, Co, Ni, Ge, Mo, Tc, Ru, Pd, In, Sn, W, Re, Tl and Pb, though seldom with some of them."}, "notes": ["The dispersion term of r²SCAN+D3 can change abruptly with an atom's number of neighbours. As we scaled measured crystals' cells, this put steps of up to 8 meV per atom in the energies of some with W. We didn't check this crystal or its elements' references for such a step. One could make its cell and energy wrong."], "caution": "Some of these results are doubtful; see the notes after them.", "values": {"volume_Å3_per_atom": 23.49, "density_g_per_cm3": 4.02, "formation_energy_eV_per_atom": -1.428, "band_gap_eV": 2.14, "least_direct_gap_eV": 2.29, "magnetic_order": "none"}, "structure": {"cell": {"a": 8.488, "c": 3.913}, "sites": [["W", "2a", 0, 0, 0], ["O", "2a", 0, 0, 0.4418], ["Cl", "8c", 0.069, 0.7413, 0.9245]], "relaxed_in": "r²SCAN+D3", "starting_structure": "a measured one from the Crystallography Open Database", "before_relaxation": {"space_group": "I4", "cell": {"a": 8.48, "c": 3.995}, "sites": [["W", "2a", 0, 0, 0], ["O", "2a", 0, 0, 0.455], ["Cl", "8c", 0.0669, 0.7416, 0.9211]]}}, "measured": ["Measured at an unlisted temperature: a = 8.480 Å and c = 3.995 Å (Hess and Hartung, Zeitschrift für anorganische und allgemeine Chemie 344, 157, 1966; COD 1537407). The relaxed volume is 1.9% smaller. In the measured cell, the relaxed fractional coordinates put every atom within 0.06 Å of its measured place."], "notes_on_the_results": {"notes": ["Relaxed WOCl₄: space group I4, 6 atoms in the primitive cell, 23.49 Å³ per atom, 4.02 g/cm³", "Neighbours: W has 2 O at 1.73 and 2.18 Å and 4 Cl at 2.29 Å [WO₂Cl₄ octahedron, uneven bonds, angles 83 to 97°]. O has 2 W at 1.73 and 2.18 Å (180° apart). Cl has 1 W at 2.29 Å. The shortest W–W distance is 3.91 Å.", "The strongest bonds, judged by their lengths, form chains, and the shortest contact between those is Cl–Cl at 3.59 Å.", "Formation energy: −1.428 eV per atom, from bcc W (space group Im-3m), O₂ molecules and Cl₂ molecules.", "D3's coefficients for W aren't steady in this crystal. As its lengths go from 85% to 102%, their change moves D3's energy by 13.2 meV per atom, by the program s-dftd3. In our tests of HSE06+D3, crystals in which it moved by over 8 meV per atom typically came out 2% larger in volume than in r²SCAN+rVV10, and others 3% smaller. So this cell and its energy may be false.", "Magnetism: no moments survive from a start with parallel spins.", "Band gap (r²SCAN+D3): 2.14 eV, indirect, from a point near k = (0.01, 0.66, 0.01) to Γ. The least direct gap is 2.29 eV, at Γ. Here k is in the reciprocal axes of the conventional cell."], "on_the_method": {"caveats": ["D3's coefficients for W aren't steady in this crystal. As its lengths go from 85% to 102%, their change moves D3's energy by 13.2 meV per atom, by the program s-dftd3. In our tests of HSE06+D3, crystals in which it moved by over 8 meV per atom typically came out 2% larger in volume than in r²SCAN+rVV10, and others 3% smaller. So this cell and its energy may be false.", "D3's coefficients change steeply with this crystal's size, which may have given it a false cell, energy, modulus or magnetic order."]}}, "run_times": {"this_calculation": ["r²SCAN+D3 single point (6 atoms, 81 k-points, spin-polarised): 15 s on 4 vCPUs (AMD EPYC).", "r²SCAN+D3 relaxation (6 atoms, 81 k-points, 11 steps): 22 s on 4 vCPUs (AMD EPYC).", "r²SCAN+D3 relaxation (6 atoms, 320 k-points, 2 steps): 5 s on 16 vCPUs (AMD EPYC).", "r²SCAN+D3 single point with band energies, 3 runs (6 atoms, 81 k-points): from 4 s (bands at 18 k-points) to 8 s (bands at 80 k-points) on 4 vCPUs (AMD EPYC), summing to 17 s.", "s-dftd3, D3 dispersion energies at several volumes (6 atoms): 1 s on 4 vCPUs (AMD EPYC).", "Together these used 5.0 vCPU-minutes."]}}